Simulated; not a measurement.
{"formula": "Sr2CoMoO6", "space_group": "C2/m", "property": "core-level binding energy in X-ray photoemission", "of": {"line": "Co 2p3/2"}, "method": {"name": "r²SCAN+U (U = 2.3 eV on Co and 2.7 eV on Mo) without the valence electrons' spin–orbit coupling, with a core electron taken out of one atom in a supercell of 60 atoms, and the valence electrons relaxed (ΔSCF)", "program": "dft", "known_error": "We have set no line with a U against a measurement. Without one, r²SCAN's own energies in crystals with a gap were usually too high, by up to 1.3 eV for a 1s line and 3.8 for others."}, "notes": ["The spins were started in the crystal's antiferromagnetic order. The calculated moment on Co, if it is real, would split the line into a multiplet. The hole's spin is lined up with it in the cheaper way, and only that one energy is given. Whether the hole leaves its atom in the same spin state isn't checked.", "Counted from the valence band's top, an energy tells as much of that top as of the atom's charge, and a spectrum that is counted from the Fermi level would lie higher.", "The energies are the calculation's own, with no measured line to set their scale. In the supercell, the DFT code's search for a lower state of the electrons was off. Satellites, vibrations and surfaces are left out.", "The remaining notes are on the crystal's structure and ground state.", "In our tests on oxides, the gap in r²SCAN with a U missed measured ones by 0.5 eV on average, and was about as often too wide as too narrow.", "r²SCAN+U can choose the wrong magnetic order, or give one to a crystal that really has none.", "With a U, an order of the d orbitals can distort a crystal far more than it really does."], "caution": "Some of these results are doubtful; see the notes after them.", "structure": {"cell": {"a": 9.689, "b": 5.58, "c": 5.632, "beta": 125.52}, "sites": [["Sr", "4i", 0.2512, 0, 0.7553], ["Co", "2a", 0, 0, 0], ["Mo", "2d", 0, 0.5, 0.5], ["O", "4i", 0.2602, 0, 0.3149], ["O", "8j", 0.0289, 0.2593, 0.7677]], "relaxed_in": "r²SCAN+U (U = 2.3 eV on Co and 2.7 eV on Mo)", "starting_structure": "a calculated one from the Materials Project"}, "values": {"binding_energy_from_the_valence_band_top_eV": 780.45, "counted_from": "the valence band's top"}, "ground_state": {"method": "r²SCAN+U", "program": "dft", "energy_above_hull_meV_per_atom": 0, "magnetic_order": "antiferromagnetic"}, "notes_on_the_results": {"notes": ["The hole leaves the supercell charged. The DFT code adds 0.39 eV for its periodic images, with the electrons' permittivity of 5.9 that it gives in PBEsol+U.", "The DFT code warns that with the hole the electrons may not have ended in the intended state or in the lowest, so that energy is less sure.", "The remaining notes are on the crystal's structure and ground state.", "The crystal's relaxation began in space group Fm-3m with 10 atoms in the primitive cell, and didn't keep that symmetry."]}, "run_times": {"this_property": ["r²SCAN+U single point (20 atoms, 36 k-points, spin-polarised): 18 s on 4 vCPUs (AMD EPYC).", "PBEsol+U DFPT permittivity and Born charges with their ground state (20 atoms, 72 k-points, further k-points of its own for the field's response, spin-polarised): 3.2 min on 16 vCPUs (AMD EPYC).", "pydefect, image-charge correction: 2 s on 4 vCPUs (Intel Xeon).", "r²SCAN+U ΔSCF core-level binding energy from a ground state and a core-hole run (60 atoms, 12 k-points, spin-polarised): 2.4 min on 16 vCPUs (AMD EPYC).", "r²SCAN single point (20 atoms, 36 k-points, spin-polarised): 33 s on 4 vCPUs (AMD EPYC).", "r²SCAN ΔSCF core-level binding energy from a ground state and a core-hole run, with its final state rejected (60 atoms, 12 k-points, spin-polarised): 3.0 min on 16 vCPUs (AMD EPYC).", "Together these used 2.4 vCPU-hours."]}}